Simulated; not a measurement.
{"property": "XPS core-level shifts at a defect", "host": "monoclinic HfO₂", "formula": "HfO2", "space_group": "P2_1/c", "defect": "Sc on a site of Hf", "symbol": "Sc_Hf(-1)", "charge": -1, "series": ["Core-level shifts of the host's atoms around a guest on a site of Hf in monoclinic HfO₂"], "method": "Every value is calculated by DFT, and not measured, in the plane-wave PAW program VASP 6.6.1. The cell has 144 sites, on a lattice from r²SCAN in our DFT code, with one mean-value k-point, a cutoff of 410 eV and the PAW files Hf_sv_GW, O and Sc_sv. The start is the lowest state of this charge in an earlier search of many sites, shapes and spins, in r²SCAN and HSE06. Its relaxation is in the meta-GGA r²SCAN, as a closed shell. That state's bonds, charges and core levels are used to choose at most three atoms, within 5.5 Å of the defect. On that structure, r²SCAN, the screened hybrid HSE06 and the GGA PBEsol give each one's binding energy as the difference of two total energies (ΔSCF), without and with a whole core hole. Its electron leaves the cell, the valence electrons relax, and the atoms and the other core electrons are held. The hole has no spin, and there is no spin–orbit coupling. Such an energy holds a constant of the PAW file, so only its shift is given, from a reference in the same supercell. Our own code aligns each cell with the perfect one by its far atoms' core levels, and takes out the potential of a charged defect's images, as Kumagai and Oba's point charges (Phys. Rev. B 89, 195205) in the crystal's calculated static permittivity. Bader charges are from critic2, with the smooth valence density summed in the whole density's basins, so they can differ from all-electron ones. The warm-ups start from neutral atoms' density, which in a charged cell draws a harmless warning from VASP's mixer (BRMIX).", "definitions": "A positive shift is to a higher binding energy. It's that between two peaks of one sample, with one Fermi level, in the limit of few defects. A defect that moves the Fermi level also moves all the peaks together, which isn't counted. A charged defect's own potential is counted, with no screening by free carriers or by a nearby defect of the other sign. The initial-state part is from the Kohn–Sham core level in the ground state, and the screening part is the rest, which is negative where the electrons screen the hole better than at the reference. The final state is the one that an SCF with a closed shell reached, and there are no satellites, widths or intensities. Few atoms lie beside a dilute defect, so a shift doesn't show that its peak could be seen. A small v is a vacancy.", "lab_check": "This method missed its lab check, whose mark was a mean miss of 25%. On 36 shifts of a host's atom with one or two known bonds changed, r²SCAN's mean miss was 0.63 eV, or 56% of the measured shifts' mean size (59% in HSE06 and 52% in PBEsol). Of the 34 that were measured at 0.3 eV or more, it gave 33 the right sign and 1 almost no shift, but it gave the smaller shift of Si–H in silicon the wrong sign. All are lines of O, C, Si, Ge or As, so no metal's line was checked, and none was measured at a lone defect in a bulk crystal. They are of the same bond at a surface, at an interface or in a film, where its strain, screening and charge differ. Our shift was too large in 13 of the 14 where our defect was charged (mostly O–H), and too small in 15 of the 22 where it was neutral. On 6 shifts between two forms of a guest, mostly in heavily doped or implanted samples, r²SCAN's mean miss was 2.55 eV (89%), with every sign right. Most of that miss is from two shifts in SiO₂ between forms of opposite charge, which it made about 2.5 times too large.", "known_error": "In our tests in r²SCAN, a cell about twice as large moved 35 shifts at 16 charged defects by a mean 0.02 eV (1.5% of their mean size) and at most 0.08, and 12 shifts at 6 neutral ones by a mean 0.04 eV (6%) and at most 0.15, at a deep defect in silicon. A cutoff of 600 eV with harder PAW files for the light elements moved 20 shifts by a mean 0.01 eV (0.7%). Like atoms' core levels in the perfect cells differ by up to 0.04 eV, and mostly by under 0.01, so a shift of under 0.1 eV means little. Searching 61 defects again, with three times the random moves, found a lower state at 7 of their 183 stable charges (4%).", "notes": ["Sc's own line isn't given, as this defect is the reference for Sc's other forms in this crystal.", "In our tests on a few gas molecules, this PAW file for Hf, with its frozen core, made Hf 4f shifts from the HfO₂ molecule's line about 0.3 eV (19%) larger than all-electron ΔSCF's in PySCF."], "lines": [{"line": "O 1s", "atom": "O2", "which": "the O whose bonds the defect changes most, or one of several such, which is on or near a site of its own, 2.1 Å from the nearest part of the defect", "neighbours_in_r²SCAN": "2 Hf at 2.02 to 2.10 Å and 1 Sc at 2.06 Å", "Bader_charge_in_r²SCAN_e": -1.29, "against": "the line of O on the same kind of site in the perfect crystal", "shift_eV": {"r²SCAN": -0.56, "HSE06": -0.58, "PBEsol": -0.54}, "shift_from_the_mean_line_of_all_its_sites_eV": {"r²SCAN": -0.8, "HSE06": -0.84, "PBEsol": -0.77}, "agreement_between_methods": "The three methods agree on the sign. They span 0.04 eV, or 7% of their mean size.", "parts_in_r²SCAN_eV": {"initial_state": -0.51, "screening": -0.05}, "alignment_and_images_included_in_r²SCAN_eV": -0.24, "reference_sites_in_r²SCAN": [{"share": 0.5, "neighbours": "4 Hf at 2.14 to 2.25 Å", "Bader_charge_e": -1.35, "shift_from_the_mean_eV": 0.24}, {"is_this_atom's": true, "share": 0.5, "neighbours": "3 Hf at 2.04 to 2.14 Å", "Bader_charge_e": -1.29, "shift_from_the_mean_eV": -0.24}]}, {"line": "Hf 4f", "atom": "Hf9", "which": "of the Hf at and around the defect, the one with the largest initial-state shift, which is on or near a site of its own, 3.3 Å from the nearest part of the defect", "neighbours_in_r²SCAN": "7 O at 2.02 to 2.27 Å", "Bader_charge_in_r²SCAN_e": 2.64, "against": "the line of Hf in the perfect crystal", "shift_eV": {"r²SCAN": -0.28, "HSE06": -0.29, "PBEsol": -0.27}, "agreement_between_methods": "The three methods agree on the sign. They span 0.02 eV, or 7% of their mean size.", "parts_in_r²SCAN_eV": {"initial_state": -0.28, "screening": 0.0}, "alignment_and_images_included_in_r²SCAN_eV": -0.24, "reference_sites_in_r²SCAN": [{"neighbours": "7 O at 2.04 to 2.25 Å", "Bader_charge_e": 2.65}]}], "structure_in_r²SCAN": {"shape": "One Sc lies on a 7-fold site of Hf, with 7 O at 2.06 to 2.32 Å.", "largest_force_eV_per_Å": 0.03, "triplet_above_the_closed_shell_at_this_structure_and_k_point_eV": 4.69, "nearest_and_most_shifted_atoms": {"columns": "atom, x, y and z (Å from the defect's middle), Bader charge (e), and initial-state shift (eV; Hf 4f and O 1s) from its own site in the perfect crystal, or for one of the defect's own atoms from its reference", "rows": ["Sc1 0.000 0.000 0.000 +2.11 –", "O2 -1.161 1.537 0.741 -1.29 -0.51", "O3 -1.732 -1.087 -0.281 -1.29 -0.46", "O4 -0.740 0.677 -1.909 -1.29 -0.42", "O5 0.682 -1.481 1.450 -1.35 -0.45", "O6 1.619 1.143 -0.994 -1.36 -0.46", "O7 1.127 -1.571 -1.200 -1.35 -0.36", "O8 1.188 1.080 1.675 -1.35 -0.44", "Hf9 -2.425 -0.421 -2.144 +2.64 -0.28", "Hf10 0.448 2.150 -2.584 +2.64 -0.28", "Hf11 -0.413 2.153 2.602 +2.64 -0.27", "Hf12 2.218 -2.563 0.445 +2.65 -0.24", "Hf13 2.212 2.573 0.439 +2.65 -0.23", "Hf14 2.646 -0.415 -2.152 +2.65 -0.22", "Hf15 1.791 -0.417 3.039 +2.64 -0.24", "O16 3.423 -1.077 -0.271 -1.29 -0.22"]}, "primitive_cell_Å": ["5.1136 0.0000 -0.0068", "0.0000 5.1816 0.0000", "-0.8647 0.0000 5.2237"], "supercell_matrix": [[-1, 2, -1], [1, 2, 1], [2, -1, -1]], "nearest_image_Å": 12.4}, "run_times": ["r²SCAN relaxation in VASP, with core levels and a triplet's single point (144 atoms): 692 s on 16 vCPUs (Intel Xeon).", "r²SCAN relaxation of the perfect cell in VASP, with core levels and Bader charges (144 atoms): 341 s on 16 vCPUs (AMD EPYC).", "r²SCAN single point in VASP, and its Bader charges in critic2, 2 runs (144 atoms): 252 to 274 s each on 16 vCPUs (AMD EPYC, Intel Xeon).", "r²SCAN single points without a core hole and with each, in VASP, from a semilocal warm-up, 3 runs (144 atoms): 580 to 1,498 s each on 16 vCPUs (AMD EPYC).", "HSE06 single point without a core hole, in VASP, from a semilocal warm-up, 2 runs (144 atoms): 1,096 to 1,769 s each on 16 vCPUs (AMD EPYC, Intel Xeon).", "HSE06 single point with a core hole, in VASP, from a semilocal warm-up, 5 runs (144 atoms): 1,254 to 1,747 s each on 16 vCPUs (AMD EPYC, Intel Xeon).", "PBEsol single points without a core hole and with each, in VASP, from a semilocal warm-up, 3 runs (144 atoms): 370 to 549 s each on 16 vCPUs (AMD EPYC).", "PBEsol single point without a core hole, in VASP, from a semilocal warm-up (144 atoms): 222 s on 16 vCPUs (AMD EPYC)."]}